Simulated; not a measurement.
{"formula": "La2Ni2Al", "space_group": "Immm", "property": "electric field gradients and quadrupole couplings", "method": {"name": "r²SCAN", "program": "our DFT code", "known_error": "In our tests on 74 crystals, 83 quadrupole couplings of various elements lay typically 10% from the measured ones, and within 25% four times in five, though small ones can be far off."}, "notes": ["The gradients are for atoms at rest. Vzz is the tensor's principal value of largest size. A coupling is the size of eQVzz/h, for the isotope's tabulated quadrupole moment Q (Stone, IAEA, INDC(NDS)-0833, 2021).", "The gradient at Ni is less sure than the known error says. In our repeats of gradients over 0.3 × 10²¹ V/m² that passed our other checks, our DFT code's and VASP's sizes differed by over a quarter at 17 of 48 sites of Ni and 12 of 44 of Ir, against 4% of all others."], "caution": "Some of these results are doubtful; see the notes after them.", "structure": {"cell": {"a": 4.335, "b": 5.546, "c": 8.673}, "sites": [["La", "4i", 0, 0, 0.2998], ["Ni", "4g", 0, 0.2499, 0], ["Al", "2b", 0, 0.5, 0.5]], "relaxed_in": "r²SCAN", "starting_structure": "a calculated one from the Alexandria database"}, "values": {"sites": {"La": {"Vzz_1e21_V_per_m2": 8.49, "asymmetry": 0.36, "isotope": "139La", "quadrupole_coupling_size_MHz": 42.3, "highest_NQR_line_MHz": 8.94}, "Ni": {"Vzz_1e21_V_per_m2": 5.91, "asymmetry": 0.0, "isotope": "61Ni", "quadrupole_coupling_size_MHz": 23.1, "highest_NQR_line_MHz": 11.6}, "Al": {"Vzz_1e21_V_per_m2": 1.37, "asymmetry": 0.75, "Vzz_axis": "along c", "isotope": "27Al", "quadrupole_coupling_size_MHz": 4.85, "highest_NQR_line_MHz": 1.34}}}, "ground_state": {"method": "r²SCAN", "program": "our DFT code", "energy_above_hull_meV_per_atom": 24, "magnetic_order": "none"}, "notes_on_the_results": {"notes": ["By Löwdin's projections, Al's p orbital along the axis of Vzz holds 0.77 electrons, and the two across it 0.83 each on average. These counts move charge from anions to cations, so they compare only between sites with like neighbours, and to about 0.03 electron. In our tests an imbalance of under 0.2 electron followed the gradient poorly.", "At La and Ni, a coarser mesh of k-points may change the gradient by up to a quarter, or by 0.04 × 10²¹ V/m² where it is small.", "The remaining notes are on the crystal's structure and ground state.", "Learned potentials relaxed some other structures of this formula and put them higher, and DFT didn't calculate them, so one may still be lower."]}, "run_times": {"this_property": ["Our DFT code, r²SCAN single point with electric field gradients (5 atoms, 4,000 k-points): 17 s on 16 vCPUs (AMD EPYC).", "Our DFT code, r²SCAN single point with electric field gradients (5 atoms, 1,944 k-points): 31 s on 4 vCPUs (AMD EPYC).", "Our DFT code, r²SCAN single point (5 atoms, 864 k-points): 24 s on 4 vCPUs (AMD EPYC).", "Together these used 8.2 vCPU-minutes."]}}